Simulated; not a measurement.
{"formula": "La3Mo4O16F", "space_group": "P-1", "property": "point defect", "of": {"defect": "Mo on La's site", "site": ["La", "2i", 0.2797, 0.6555, 0.1052]}, "method": {"name": "r²SCAN supercell at one k-point, searched from several starting structures in PBEsol, corrected for its size, and set against HSE06's band edges", "program": "VASP 6.6.1, with our DFT code for the band edges and the permittivity, and pydefect 0.10.1 for the correction"}, "notes": ["The remaining notes are on the crystal's structure and ground state.", "In a wide-gap oxide of Ti, V, Nb, Ta, Mo or W, the gap in r²SCAN is typically 0 to 15% below the measured edge of absorption, by our tests."], "caution": "Some of these results are doubtful; see the notes after them.", "structure": {"cell": {"a": 7.255, "b": 7.461, "c": 14.74, "alpha": 102.36, "beta": 101.33, "gamma": 100.24}, "sites": [["La", "2i", 0.1085, 0.1643, 0.2389], ["La", "2i", 0.2162, 0.7206, 0.3774], ["La", "2i", 0.2797, 0.6555, 0.1052], ["Mo", "2i", 0.1603, 0.4255, 0.8309], ["Mo", "2i", 0.2286, 0.2598, 0.4883], ["Mo", "2i", 0.3089, 0.0918, 0.015], ["Mo", "2i", 0.4003, 0.9246, 0.6715], ["O", "2i", 0.0291, 0.7859, 0.2139], ["O", "2i", 0.0697, 0.2275, 0.5616], ["O", "2i", 0.0915, 0.5448, 0.9321], ["O", "2i", 0.1249, 0.543, 0.7412], ["O", "2i", 0.1429, 0.9613, 0.9081], ["O", "2i", 0.164, 0.4168, 0.4186], ["O", "2i", 0.191, 0.9176, 0.7151], ["O", "2i", 0.2086, 0.0572, 0.3921], ["O", "2i", 0.24, 0.3051, 0.0436], ["O", "2i", 0.2631, 0.9957, 0.1141], ["O", "2i", 0.3346, 0.8928, 0.5466], ["O", "2i", 0.3951, 0.388, 0.8611], ["O", "2i", 0.4349, 0.8498, 0.2765], ["O", "2i", 0.4505, 0.8272, 0.0001], ["O", "2i", 0.4635, 0.3375, 0.5595], ["O", "2i", 0.4752, 0.2444, 0.3], ["F", "2i", 0.2317, 0.4854, 0.2309]], "relaxed_in": "r²SCAN", "starting_structure": "a calculated one from the Materials Project"}, "values": {"host_band_gap_eV": 5.09, "stable_charges": [3, 2, 1, 0, -1, -2, -3], "transition_levels": [{"charges": "+3/+2", "above_valence_band_eV": 2.37, "below_conduction_band_eV": 2.72}, {"charges": "+2/+1", "above_valence_band_eV": 2.69, "below_conduction_band_eV": 2.4}, {"charges": "+1/0", "above_valence_band_eV": 3.15, "below_conduction_band_eV": 1.94}, {"charges": "0/-1", "above_valence_band_eV": 4.37, "below_conduction_band_eV": 0.72}, {"charges": "-1/-2", "above_valence_band_eV": 4.59, "below_conduction_band_eV": 0.5}, {"charges": "-2/-3", "above_valence_band_eV": 4.7, "below_conduction_band_eV": 0.39}], "formation_energy_with_fermi_level_at_valence_band_top_eV": {"+3": -5.4, "+2": -3.03, "+1": -0.34, "0": 2.81, "-1": 7.18, "-2": 11.77, "-3": 16.47}, "formation_energy_with_fermi_level_in_mid_gap_eV": 2.06, "growth_for_these_energies": {"favours_the_defect": "most", "chemical_potentials_from_elements_at_0_K_eV": {"Mo": -2.01, "La": -7.29}, "in_equilibrium_with": ["the phases into which the crystal would decompose, in its place", "solid La₂Mo₃O₁₂ from the Materials Project", "solid MoO₂ from the Materials Project", "solid LaMo₁₆O₄₄ (structure by analogy)"]}, "opposite_growth": {"chemical_potentials_from_elements_at_0_K_eV": {"Mo": -5.36, "La": -8.62}, "in_equilibrium_with": ["the phases into which the crystal would decompose, in its place", "O₂ gas at 1000 K and 1 bar", "solid La₂Mo₃O₁₂ from the Materials Project", "solid La₆Mo₈O₃₃"], "adds_to_formation_energy_eV": 2.02}, "unpaired_electrons": {"+3": 0, "+2": 1, "+1": 2, "0": 3, "-1": 2, "-2": null, "-3": 2}, "capture_of_a_carrier": {"charge_before": 1, "captures": "hole", "zero_phonon_line_eV": 2.69, "relaxation_energy_eV": 1.14, "mean_phonon_energy_meV": null, "huang_rhys_factor": null, "classical_barrier_to_nonradiative_capture_eV": null, "emission_peak_if_radiative_eV": 1.56, "emission_width_at_300_K_eV": 0.71}}, "ground_state": {"method": "r²SCAN", "program": "our DFT code", "energy_above_hull_meV_per_atom": 8, "magnetic_order": "none"}, "notes_on_the_results": {"notes": ["Charges from +3 to −3 were calculated, in a supercell of 96 atoms whose images lie 9.4 Å apart. There, at one mean-value k-point, away from Γ, VASP relaxed 39 defect structures with PBEsol, and then, with r²SCAN, the best at each charge that the defect held. A relaxation stops, often at its first step in the second functional, once it is predicted to gain under 4 meV more in the first or 8 meV in the second, and that gain is counted. One that runs out of steps may have up to 50 meV left. The size correction (after Kumagai and Oba) uses a static permittivity of 11.8 to 14.1 by axis. Of three sites it is on the one that is lowest at a charge of +3, by 1.14 and 1.32 eV in PBEsol. Its other charges were started only there, and on another site its levels may differ.", "Aligned by the mean electrostatic potential, HSE06's valence-band top lies 0.69 eV below r²SCAN's, and its conduction-band bottom 0.40 eV above r²SCAN's, whose gap is 4.00 eV with the supercell's settings. Unless it is said below, a deep level stays put while those edges move, so its depth changes by that edge's shift.", "At a charge of +3, it has 5 O at 1.78 to 1.98 Å and 1 F at 2.09 Å, where La had 8 O at 2.41 to 2.82 Å and 1 F at 2.50 Å (of which 3 O are now 3.30 to 3.67 Å away), and lies 0.7 Å off the site, and 2 O atoms have moved 2.2 to 2.3 Å towards the defect's site. At a charge of +2, with one unpaired electron and 73% of the atoms' spin on one Mo, it has 5 O at 1.77 to 2.05 Å and 1 F at 2.09 Å, where La had 8 O at 2.41 to 2.82 Å and 1 F at 2.50 Å (of which 3 O are now 3.35 to 3.68 Å away), and lies 0.7 Å off the site, and 2 O atoms have moved 2.1 Å towards the defect's site. At a charge of +1, with two unpaired electrons and 85% of the atoms' spin on one Mo, it has 5 O at 1.95 to 2.15 Å and 1 F at 2.04 Å, where La had 8 O at 2.41 to 2.82 Å and 1 F at 2.50 Å (of which 3 O are now 3.19 to 3.43 Å away), and lies 0.5 Å off the site, and 2 O atoms have moved 0.8 to 0.9 Å towards the defect's site. At a charge of 0, with three unpaired electrons and 84% of the atoms' spin on one Mo, it has 5 O at 2.03 to 2.13 Å and 1 F at 2.16 Å, where La had 8 O at 2.41 to 2.82 Å and 1 F at 2.50 Å (of which 3 O are now 3.23 to 3.50 Å away), and lies 0.6 Å off the site, and 2 O atoms have moved 0.9 to 1.0 Å off their sites. At a charge of −1, with two unpaired electrons and 78% of the atoms' spin on one Mo, it has 5 O at 2.03 to 2.15 Å and 1 F at 2.19 Å, where La had 8 O at 2.41 to 2.82 Å and 1 F at 2.50 Å (of which 3 O are now 3.39 to 3.79 Å away), and lies 0.7 Å off the site, and 2 O atoms have moved 0.8 to 0.9 Å towards the defect's site.", "These energies put the crystal 8 meV per atom above its competing phases of other formulas, which is within the functional's error, so it is taken as level with them, which narrows the chemical potentials' range or fixes them.", "At a charge of +1 the defect can capture a hole from the valence-band top, which frees 2.69 eV. The atoms then rearrange, by 26.0 amu^½ Å in mass-weighted distance, and give 1.14 eV to phonons, so the emission peaks at 1.56 eV. Of that relaxation, 0.37 eV is the correction for the cell's size, mostly for the ions' polarisation beyond it. The motion and its forces are only those within the cell. An atom moves by 1.5 Å or more, so that distance is too long if a like site lies nearer. By the forces that set off that motion, the phonons' mean energy is 71 meV, and so the Huang–Rhys factor is 16. That makes the band 0.67 eV wide at half its height in the cold, and 0.71 eV at 300 K. The two states' parabolas cross 0.53 eV up, which is the classical barrier to capture without light. Any error in HSE06's gap passes into these energies. One pair of parabolas doesn't describe so long a move, so the phonons' energy, the Huang–Rhys factor and the barrier can't be trusted. This isn't the light of a transition within Mo's own d or f shells, which wasn't calculated. The hole is taken from its band's edge, though by this method it first traps itself in this crystal, by 1.06 eV, which would lower the zero-phonon line by as much. In our tests in GaN, this method's emission peaks were 0.15 to 0.9 eV too low.", "Where Mo has a partly filled d or f shell, its levels are less sure, since r²SCAN misplaces such a shell. The spin isn't settled, since with three unpaired electrons the charge of −2 lies only about 0.04 eV higher than with one.", "F₂ and O₂ are taken as no richer than at 1000 K and 1 bar, and all else is at 0 K. With the Fermi level less than 1.80 eV above the valence-band top its energy is below zero, so it would form until it had pushed the Fermi level back.", "The level (−2/−3) lies inside r²SCAN's own conduction band, and would leave the gap if it moved with that edge to HSE06's. By this method, the last electron at a charge of −1, −2 and −3 is bound hardly more deeply, if at all, than one that traps itself in the perfect crystal, which gains 1.06 eV with its self-interaction avoided. So it may belong or pass to the host, and those charges may not be stable. The charges −1 and −2 are stable by 0.11 eV at most, which is within this method's error, so they may not all be stable. Its structure at a charge of −2 and −3 isn't described here, and may differ by bonds that are broken or made. Each charge's spin was chosen at a k-point that splits degenerate levels, and in PBEsol unless another came close there, so a higher one may be the true one. Only the nearest neighbours are listed, so longer bonds may be left out. In such a compound of Mo, HSE06's gap may be too wide as well as too narrow, and the levels' depths err with it. The edges' error also passes into the formation energies of charged states, and of those with a shallow or localised carrier."], "on_the_method": {"known_error": "This sort of defect wasn't checked systematically, but donors' levels deeper than 0.1 eV were 0.4 eV from measured ones on average, and anion vacancies' 0.6 eV; formation energies were 0.5 eV off for Schottky and Frenkel pairs, nearly all in halides, and a like calculation of neutral oxygen vacancies was 0.8 eV off."}}, "run_times": {"this_property": ["Our DFT code, r²SCAN single point (48 atoms, 18 k-points): 17 s on 16 vCPUs (AMD EPYC).", "Our DFT code, HSE06 single point with band energies (48 atoms, 8 k-points, bands at 5 k-points): 8.1 min on 32 vCPUs (AMD EPYC).", "Our DFT code, r²SCAN single point with band energies (48 atoms, 32 k-points, bands at 4 k-points): 11 s on 16 vCPUs (AMD EPYC).", "Our DFT code, r²SCAN DFPT Γ-point phonons, permittivity and Born charges with their ground state (48 atoms, 18 k-points, further k-points of its own for the field's response): 5.0 min on 16 vCPUs (AMD EPYC).", "pydefect, finite-size charge corrections, 43 runs: 2 to 4 s each on 4 vCPUs (AMD EPYC), summing to 2.0 min.", "Its runs, timed or not, include those on the perfect crystal, and any on an element, but not those behind its hull of competing phases."]}}